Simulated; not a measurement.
{"formula": "LaSc2Mg3", "space_group": "P4/mmm", "property": "relaxed structure and formation energy", "method": {"name": "r²SCAN", "program": "dft", "known_error": "On alloys and other crystals with few anions or none in our tests, it missed measured formation enthalpies by 0.05 eV per atom and volumes by 1.5% on average. Its competing phases and elements may have used any of our builds. Put on one zero, their energies agreed within 0.13 meV per atom in nine of ten, but about one magnetic run in fifty ended in another state."}, "notes": ["A learned potential took the relaxation's first steps, and DFT finished it. No distortion of lower symmetry was looked for, except any that an order of spins or orbitals brings, so the crystal may be unstable against one.", "The hull is built from a list of measured and predicted phases of these elements, in the same method. Most of those were relaxed by a learned potential and then loosely by DFT, which in a few left the potential's cell as it was.", "In our tests the cohesive energies of 22 transition metals missed by 0.4 eV per atom on average, and a compound carries its elements' errors in proportion.", "The states at the Fermi level are averaged over about 0.1 eV.", "A label such as Mg1 counts that element's sites, in the structure's order.", "The formation energy is relative to double hcp La, hcp Sc (ferromagnetic in r²SCAN, unlike the real metal; the moments lower that metal by about 40 meV per Sc atom) and hcp Mg.", "Our list of phases has no other structure of this formula, so none was compared."], "caution": "Some of these results are doubtful; see the notes after them.", "structure": {"cell": {"a": 3.556, "c": 12.256}, "sites": [["La", "1a", 0, 0, 0], ["Sc", "2g", 0, 0, 0.3532], ["Mg", "1d", 0.5, 0.5, 0.5], ["Mg", "2h", 0.5, 0.5, 0.198]], "relaxed_in": "r²SCAN", "before_relaxation": {"source": "a calculated one from the Alexandria database", "space_group": "P4/mmm", "cell": {"a": 3.662, "c": 11.502}, "sites": [["La", "1a", 0, 0, 0], ["Sc", "2g", 0, 0, 0.3483], ["Mg", "1d", 0.5, 0.5, 0.5], ["Mg", "2h", 0.5, 0.5, 0.1968]]}}, "values": {"formation_energy_eV_per_atom": -0.052, "energy_above_hull_meV_per_atom": 49, "cohesive_energy_eV_per_atom": 2.91, "band_gap_eV": 0.0, "states_at_fermi_level_per_eV_per_atom": 0.87, "unenhanced_sommerfeld_coefficient_mJ_per_K2_per_mol_of_atoms": 2.06, "density_g_per_cm3": 3.23, "volume_Å3_per_atom": 25.83, "magnetic_order": "antiferromagnetic", "kind_of_order_is_decided_in_this_method": true, "net_moment_μB_per_formula_unit": 0.0, "dimensions_of_bonding": 3, "is_polar": false, "nearest_neighbours_Å": {"Sc–Mg": 3.09, "La–Mg": 3.5}, "neighbours": {"La": "8 Mg at 3.50 Å and 4 La at 3.56 Å [cuboctahedron]", "Sc": "8 Mg (4 at 3.09 and 4 at 3.15 Å) and 5 Sc (4 at 3.56 and 1 at 3.60 Å)", "Mg1": "8 Sc at 3.09 Å and 4 Mg at 3.56 Å", "Mg2": "4 Sc at 3.15 Å, 4 La at 3.50 Å and 4 Mg at 3.56 Å"}, "lowest_mixture_of_other_formulas": [{"formula": "LaMg3", "space_group": "Fm-3m", "share_of_atoms": 0.667, "formation_energy_eV_per_atom": -0.152, "structure_is_from": "the Materials Project"}, {"formula": "Sc", "share_of_atoms": 0.333}], "energy_above_that_mixture_meV_per_atom": 49}, "notes_on_the_results": {"notes": ["DFT often gives a metal weak moments that the real one lacks, so this one's may not be real."]}, "run_times": {"relaxation_and_ground_state": ["The learned potential PET-MAD, first guess at the structure, which DFT may not use (6 atoms): 16 s on 4 vCPUs (AMD EPYC).", "r²SCAN single point, 11 runs: from 9 s (6 atoms, 64 k-points, spin-polarised) to 34 s (6 atoms, 576 k-points, spin-polarised) on 4 vCPUs (AMD EPYC), summing to 3.5 min.", "r²SCAN single point (12 atoms, 288 k-points, spin-polarised): 21 s on 16 vCPUs (AMD EPYC).", "r²SCAN relaxation, 2 runs (6 atoms, 256 k-points, spin-polarised, 6 steps): 17 to 25 s each on 16 vCPUs (AMD EPYC).", "r²SCAN single point with band energies (12 atoms, 288 k-points, bands at 96 k-points, spin-polarised): 35 s on 16 vCPUs (AMD EPYC).", "Together these used 41 vCPU-minutes."]}}